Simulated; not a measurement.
{"formula": "CuAu8In2", "space_group": "C2/m", "property": "orbital make-up of the electronic states", "method": {"name": "r²SCAN, with Löwdin's projections of the states", "program": "our DFT code", "known_error": "In our tests on 61 crystals, our DFT code and VASP agreed within 0.05 eV on a centre and 1 point on a share nine times in ten, but another choice of orbitals often changes a share by 10 to 60% of itself, and typically moves a centre by 0.1 eV, or by 0.3 for an early metal's d and 0.7 for a metal's p."}, "notes": ["Our DFT code projects the states on free atoms' orbitals, made orthogonal by Löwdin's method, and our own script averages over energy, so counts and shares are approximate.", "A shell's centre is the mean energy of the middle 80% of its filled states, over all its element's atoms, and its marks are the means around their 10% and 90% points. Its count includes its share of the bonds, so a formally empty shell has one too.", "Energies are from the Fermi level, and states are counted down to −12 eV, or −17 for In 5s and In 5p. A shell may have gaps between its marks, so its centre is a mean and needn't be a level. Weight in a distant band can pull a mark far out, and the centre too.", "Densities of states are of both spins, and are converged to about 5%, except beside narrow peaks and in dips. Those at the Fermi level are averaged over about 0.1 eV, so beside a steep edge they take in its tail.", "The rest of the states lies in shells that aren't named, such as most elements' outer s, or in no orbital, as between the atoms. Most metals' empty p shells aren't projected on, so their neighbours' counts and shares take in part of that weight.", "These states are calculated without spin–orbit coupling, which would split Au 5d and In 5p."], "structure": {"cell": {"a": 15.381, "b": 4.339, "c": 5.921, "beta": 97.8}, "sites": [["Cu", "2a", 0, 0, 0], ["Au", "4i", 0.0815, 0, 0.4217], ["Au", "4i", 0.1628, 0, 0.8766], ["Au", "4i", 0.2631, 0, 0.3445], ["Au", "4i", 0.4604, 0, 0.2559], ["In", "4i", 0.3546, 0, 0.8182]], "relaxed_in": "r²SCAN", "starting_structure": "a calculated one from the Alexandria database"}, "values": {"filled_shells": {"Cu 3d": {"electrons_per_atom": 9.8, "centre_eV": -2.61, "lower_mark_eV": -4.5, "upper_mark_eV": -1.9}, "Au 5d": {"electrons_per_atom": 9.7, "centre_eV": -4.67, "lower_mark_eV": -6.4, "upper_mark_eV": -2.9}, "In 5s": {"electrons_per_atom": 1.3, "centre_eV": -6.34, "lower_mark_eV": -9.2, "upper_mark_eV": -1.1}, "In 5p": {"electrons_per_atom": 2.5, "centre_eV": -4.19, "lower_mark_eV": -7.5, "upper_mark_eV": -0.6}}, "states_at_the_fermi_level_per_eV_per_atom": 0.27, "mean_states_per_eV_per_atom_in_ranges_from_the_fermi_level": {"−1.5 to 0 eV": 0.31, "−0.3 to 0 eV": 0.26, "0 to 0.3 eV": 0.27, "0 to 1.5 eV": 0.25}, "shares_at_the_fermi_level_percent": {"In 5p": 28, "Au 5d": 22, "In 5s": 8, "Cu 3d": 3, "the rest": 39}, "states_at_the_fermi_level_per_eV_per_atom_of_its_element": {"Cu 3d": 0.098, "Au 5d": 0.08, "In 5s": 0.12, "In 5p": 0.41}}, "ground_state": {"method": "r²SCAN", "program": "our DFT code", "energy_above_hull_meV_per_atom": 21, "magnetic_order": "none"}, "notes_on_the_results": {"notes": ["Within 1.5 eV of the Fermi level the density of states, per eV and atom and averaged over about 0.1 eV, is highest (0.36) at the lower end of that range. Within 1.5 eV of the Fermi level it is lowest (0.21) at +1.15 eV."]}, "run_times": {"this_property": ["Our DFT code, r²SCAN single point with density of states (11 atoms, 486 k-points, 2,816-point k-mesh for the density of states): 67 s on 16 vCPUs (AMD EPYC)."]}}